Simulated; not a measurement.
{"formula": "CaAlB3O7", "space_group": "Cmme", "property": "relaxed structure and formation energy", "method": {"name": "r²SCAN", "program": "dft", "known_error": "On oxides and halides in our tests, it missed measured formation enthalpies by 0.07 eV per atom and volumes by 1% on average. Its competing phases and elements may have used any of our builds. Put on one zero, their energies agreed within 0.13 meV per atom in nine of ten, but about one magnetic run in fifty ended in another state."}, "notes": ["A learned potential took the relaxation's first steps, and DFT finished it. No distortion of lower symmetry was looked for, except any that an order of spins or orbitals brings, so the crystal may be unstable against one.", "The hull is built from a list of measured and predicted phases of these elements, in the same method. Most of those were relaxed by a learned potential and then loosely by DFT, which in a few left the potential's cell as it was.", "A label such as B1 counts that element's sites, in the structure's order.", "The formation energy is relative to fcc Ca, fcc Al, α-rhombohedral B and O₂ molecules.", "Our list of phases has no other structure of this formula, so none was compared.", "The gap in r²SCAN is typically 20 to 30% too narrow, by our tests."], "values": {"formation_energy_eV_per_atom": -2.957, "energy_above_hull_meV_per_atom": 0, "cohesive_energy_eV_per_atom": 6.63, "band_gap_eV": 5.94, "gap_is_direct": true, "least_direct_gap_eV": 5.94, "density_g_per_cm3": 3.45, "volume_Å3_per_atom": 8.49, "magnetic_order": "none", "dimensions_of_bonding": 3, "is_polar": false, "nearest_neighbours_Å": {"B–O": 1.39, "Al–O": 1.82, "Ca–O": 2.45}, "neighbours": {"Ca": "10 O (2 at 2.45, 4 at 2.59 and 4 at 2.62 Å)", "Al": "6 O (2 at 1.82 and 4 at 1.95 Å) [AlO₆ octahedron, angles 73 to 107°]", "B1 and B2": "4 O at 1.39 to 1.55 Å", "O1": "2 B at 1.44 Å (134° apart) and 2 Ca at 2.45 Å", "O2": "1 B at 1.39 Å, 1 Al at 1.82 Å (B–O–Al 125°) and 2 Ca at 2.62 Å", "O3": "2 B at 1.47 and 1.55 Å (116° apart), 1 Al at 1.95 Å and 1 Ca at 2.59 Å"}, "shortest_distances_of_other_pairs_Å": {"Ca–Al": 3.54, "Ca–Ca": 3.98, "Al–Al": 3.98}, "lowest_mixture_of_other_formulas": [{"formula": "Ca2B6O11", "space_group": "P2_1/c", "share_of_atoms": 0.633, "formation_energy_eV_per_atom": -2.857, "structure_is_from": "the Materials Project"}, {"formula": "Al5O6(BO3)", "space_group": "Cmc2_1", "share_of_atoms": 0.25, "formation_energy_eV_per_atom": -3.2, "structure_is_from": "the Materials Project"}, {"formula": "CaB2O4", "space_group": "Pccn", "share_of_atoms": 0.117, "formation_energy_eV_per_atom": -2.935, "structure_is_from": "the Materials Project"}], "energy_above_that_mixture_meV_per_atom": -5}, "measured": ["Measured at an unlisted temperature: a = 7.967 Å, b = 11.723 Å and c = 4.372 Å (Kadiyski et al., European Journal of Mineralogy, 2008; COD 9013388). The relaxed volume is 0.2% smaller. In the measured cell, the relaxed fractional coordinates put every atom within 0.01 Å of its measured place.", "Measured: density 3.44 g/cm³ (johachidolite).", "Measured: volume 8.51 Å³/atom (diffraction)."], "structure": {"cell": {"a": 7.958, "b": 11.718, "c": 4.368}, "sites": [["Ca", "4e", 0.25, 0.25, 0], ["Al", "4c", 0, 0, 0], ["B", "4b", 0.25, 0, 0.5], ["B", "8m", 0, 0.1367, 0.4578], ["O", "4g", 0, 0.25, 0.329], ["O", "8m", 0, 0.1313, 0.7762], ["O", "16o", 0.1465, 0.073, 0.3]], "relaxed_in": "r²SCAN", "before_relaxation": {"source": "a measured one from the Crystallography Open Database", "space_group": "Cmme", "cell": {"a": 7.967, "b": 11.723, "c": 4.372}, "sites": [["Ca", "4e", 0.25, 0.25, 0], ["Al", "4c", 0, 0, 0], ["B", "4b", 0.25, 0, 0.5], ["B", "8m", 0, 0.1366, 0.4584], ["O", "4g", 0, 0.25, 0.3295], ["O", "8m", 0, 0.1313, 0.7771], ["O", "16o", 0.1466, 0.0732, 0.2998]]}}, "notes_on_the_results": {"notes": ["Through its 10 O, Ca shares faces with 2 Ca, edges with 4 Al and 4 B, and corners with 8 B. Through its 6 O, Al shares edges with 4 Ca and 2 B, and corners with 6 B. Through its 4 O, B1 shares corners with 4 Ca, 4 Al and 4 B (B–O–B 116°). Through its 4 O, B2 shares edges with 2 Ca and 1 Al, and corners with 2 Ca, 1 Al and 3 B (B–O–B 116 to 134°).", "The relaxed crystal is itself among the listed phases, one from the Materials Project, and the Materials Project or the COD lists a sample in its space group.", "No moments survive from a start with parallel spins.", "The band gap is direct, at Γ."]}, "run_times": {"relaxation_and_ground_state": ["r²SCAN single point (24 atoms, 54 k-points, spin-polarised): 8 s on 4 vCPUs (AMD EPYC).", "r²SCAN single point (24 atoms, 224 k-points): 7 s on 16 vCPUs (AMD EPYC).", "r²SCAN relaxation (24 atoms, 54 k-points, 5 steps): 6 s on 16 vCPUs (AMD EPYC).", "r²SCAN single point with band energies (24 atoms, 54 k-points, bands at 72 k-points): 9 s on 16 vCPUs (AMD EPYC).", "r²SCAN single point with band energies (24 atoms, 54 k-points, bands at 18 k-points): 16 s on 4 vCPUs (AMD EPYC).", "Together these used 7.5 vCPU-minutes."]}}